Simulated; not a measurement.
{"formula": "PdRhTe3", "space_group": "Cmc2_1", "property": "band gap", "method": {"name": "HSE06, without phonons or spin–orbit coupling", "program": "dft", "known_error": "In our tests HSE06 closed several narrow gaps, of up to 0.3 eV, and an optical one of 0.75 eV. A zero can also be false where the real crystal has a lower symmetry."}, "notes": ["The calculation keeps the crystal's symmetry, so it could miss a gap that needs orbitals or charges to order, or atoms to pair."], "values": {"band_gap_eV": 0.0, "band_gap_with_spin_orbit_eV": null}, "structure": {"cell": {"a": 4.043, "b": 21.005, "c": 5.499}, "sites": [["Pd", "4a", 0, 0.0191, 0], ["Rh", "4a", 0, 0.3255, 0.0111], ["Te", "4a", 0, 0.1302, 0.2398], ["Te", "4a", 0, 0.2121, 0.7989], ["Te", "4a", 0, 0.4443, 0.1981]], "relaxed_in": "r²SCAN", "starting_structure": "a calculated one from the Alexandria database"}, "ground_state": {"method": "r²SCAN", "program": "dft", "energy_above_hull_meV_per_atom": 25, "band_gap_eV": 0.0, "band_gap_with_spin_orbit_eV": 0.0, "magnetic_order": "none"}, "notes_on_the_results": {"notes": ["HSE06 with spin–orbit coupling wasn't run, since so plain a metal would have no gap with it either."]}, "run_times": {"this_property": ["HSE06 single point with band energies (10 atoms, 100 k-points, bands at 11 k-points): 60 s on 16 vCPUs (AMD EPYC).", "HSE06 single point (10 atoms, 100 k-points): 38 s on 16 vCPUs (AMD EPYC).", "Together these used 26 vCPU-minutes."]}}